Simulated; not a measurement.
{"formula": "Mn2V3Te8", "space_group": "C2/m", "property": "electric field gradients and quadrupole couplings", "method": {"name": "r²SCAN+rVV10", "program": "dft", "known_error": "In our tests on 74 crystals, none a known magnet or with a U, 83 quadrupole couplings lay typically 10% from the measured ones, but small ones can be far off, and in four salts with nearly degenerate d orbitals Fe's Mössbauer splittings were mostly 1.6 to 3 times too large."}, "notes": ["The gradients are for atoms at rest. Vzz is the tensor's principal value of largest size. A coupling is the size of eQVzz/h, for the isotope's tabulated quadrupole moment Q (Stone, IAEA, INDC(NDS)-0833, 2021). A site's number counts its element's sites in the structure's order.", "Spin–orbit coupling is left out, which can move the gradients at and beside Te. In our tests it moved some heavy elements' by next to nothing, and Bi's in Bi₂Se₃ by over half.", "The gradients are those of the magnetic state, whose order, uneven filling of the orbitals or slight distortion can give a site a gradient or an asymmetry that the structure's symmetry forbids. Where it makes a site's atoms differ, the largest is given. An NQR line leaves out the hyperfine field of that order, which would split it.", "The remaining notes are on the crystal's structure and ground state.", "r²SCAN+rVV10 can give a metal moments that are too large, or that the real one lacks, and can choose the wrong order."], "caution": "Some of these results are doubtful; see the notes after them.", "values": {"sites": {"Mn": {"Vzz_1e21_V_per_m2": -0.54, "asymmetry": 0.02, "isotope": "55Mn", "quadrupole_coupling_size_MHz": 4.33, "highest_NQR_line_MHz": 1.3}, "V1": {"Vzz_1e21_V_per_m2": 3.93, "asymmetry": 0.94, "Vzz_axis": "at 61° to its shortest bond (to Te)", "isotope": "51V", "quadrupole_coupling_size_MHz": 4.94, "highest_NQR_line_MHz": 0.957}, "V2": {"Vzz_1e21_V_per_m2": -0.47, "asymmetry": 0.33, "Vzz_axis": "at 41° to its shortest bond (to Te)", "isotope": "51V", "quadrupole_coupling_size_MHz": 0.596, "highest_NQR_line_MHz": 0.126}, "Te1": {"Vzz_1e21_V_per_m2": 14.5, "asymmetry": 0.83}, "Te2": {"Vzz_1e21_V_per_m2": 16.4, "asymmetry": 0.44}, "Te3": {"Vzz_1e21_V_per_m2": -13.2, "asymmetry": 0.89}}}, "structure": {"cell": {"a": 13.767, "b": 7.684, "c": 6.716, "beta": 108.46}, "sites": [["Mn", "4i", 0.2541, 0, 0.4872], ["V", "2a", 0, 0, 0], ["V", "4h", 0, 0.2291, 0.5], ["Te", "4i", 0.131, 0, 0.7593], ["Te", "4i", 0.3874, 0, 0.2624], ["Te", "8j", 0.1241, 0.2475, 0.2505]], "relaxed_in": "r²SCAN+rVV10", "starting_structure": "a calculated one from the Alexandria database"}, "ground_state": {"method": "r²SCAN+rVV10", "program": "dft", "energy_above_hull_meV_per_atom": 102, "magnetic_order": "ferromagnetic"}, "notes_on_the_results": {"notes": ["At V2, a coarser mesh of k-points changes the gradient by 8%.", "By Löwdin's projections, V1's d orbitals hold 3.83 electrons, and dxy + dx²−y² − (dxz + dyz)/2 − dz² is +0.20, with z along the axis of Vzz; V2's d orbitals hold 3.83 electrons, and dxy + dx²−y² − (dxz + dyz)/2 − dz² is +0.01, with z along the axis of Vzz. These counts move charge from anions to cations, so they compare only between sites with like neighbours, and to about 0.03 electron. A positive imbalance makes Vzz more positive, but uneven p orbitals, which aren't counted, often outweigh it.", "At Mn, Te1, Te2 and Te3, a coarser mesh of k-points may change the gradient by up to a quarter, or by 0.04 × 10²¹ V/m² where it is small.", "Where the asymmetry is near 1, Vzz's sign and axis say little.", "The remaining notes are on the crystal's structure and ground state.", "The search of magnetic orders also led to another form, with space group Cm and 25.95 Å³ per atom, which is 8 meV per atom lower, and which the energy above the hull doesn't count."]}, "run_times": {"this_property": ["r²SCAN+rVV10 single point with electric field gradients, with its SCF unconverged, 2 runs (13 atoms, 640 k-points, spin-polarised): 8.4 to 16 min each on 16 vCPUs (AMD EPYC).", "r²SCAN+rVV10 single point with electric field gradients (13 atoms, 640 k-points, spin-polarised): 8.2 min on 32 vCPUs (Intel Xeon).", "r²SCAN+rVV10 single point with electric field gradients (13 atoms, 320 k-points, spin-polarised): 2.2 min on 16 vCPUs (AMD EPYC).", "r²SCAN+rVV10 single point (13 atoms, 320 k-points, spin-polarised): 2.6 min on 16 vCPUs (AMD EPYC).", "Together these used 12 vCPU-hours."]}}